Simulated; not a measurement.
{"formula": "CuHg2AlS4", "space_group": "I-4", "property": "point defect", "of": {"defect": "N on S's site"}, "method": {"name": "r²SCAN supercell at one k-point, searched from several starting structures in PBEsol, corrected for its size, and set against HSE06's band edges", "program": "VASP 6.6.1, with our DFT code for the band edges and the permittivity, and pydefect 0.10.1 for the correction", "known_error": "Twenty-four acceptors' levels were 0.26 eV from measured ones on average, and mostly too deep; formation energies were 0.5 eV off for Schottky and Frenkel pairs, nearly all in halides, and a like calculation of neutral oxygen vacancies was 0.8 eV off."}, "notes": ["Charges from +3 to −1 were calculated, in a supercell of 48 atoms whose images lie 10.5 Å apart. There, at one mean-value k-point, away from Γ, VASP relaxed 16 defect structures with PBEsol, and then, with r²SCAN, the best at each charge that the defect held. A relaxation stops, often at its first step in the second functional, once it is predicted to gain under 4 meV more in the first or 8 meV in the second, and that gain is counted. One that runs out of steps may have up to 50 meV left. The size correction (after Kumagai and Oba) uses a static permittivity of 14.1 to 19.0 by axis, from our DFT code's perturbation theory with r²SCAN. That functional gives this crystal a direct gap of only 0.50 eV, so the permittivity is a rough one, from a coarse k-mesh that avoids the points of high symmetry.", "N₂ is taken as no richer than at 1000 K and 1 bar, and all else is at 0 K.", "The remaining notes are on the crystal's structure and ground state.", "r²SCAN puts Cu's and Ag's filled d levels too high, so such a compound's gap is typically 0.6 to 1.1 eV too narrow, and can close."], "caution": "Some of these results are doubtful; see the notes after them.", "values": {"host_band_gap_eV": 1.33, "stable_charges": null, "transition_levels": [{"charges": "+2/+1", "above_valence_band_eV": null, "below_conduction_band_eV": null}, {"charges": "+1/-1", "above_valence_band_eV": null, "below_conduction_band_eV": null}], "formation_energy_with_fermi_level_at_valence_band_top_eV": {"+2": 3.25, "+1": null, "-1": 3.79}, "formation_energy_with_fermi_level_in_mid_gap_eV": 3.12, "growth_for_these_energies": {"favours_the_defect": "most", "chemical_potentials_from_elements_at_0_K_eV": {"N": -1.03, "S": -0.48}, "in_equilibrium_with": ["the phases into which the crystal would decompose, in its place", "elemental Hg", "N₂ gas at 1000 K and 1 bar", "solid HgS from the Materials Project"]}, "unpaired_electrons": {"+2": 1, "+1": 0, "-1": 0}}, "structure": {"cell": {"a": 5.648, "c": 10.938}, "sites": [["Cu", "2a", 0, 0, 0], ["Hg", "2b", 0, 0, 0.5], ["Hg", "2c", 0, 0.5, 0.25], ["Al", "2d", 0, 0.5, 0.75], ["S", "8g", 0.2057, 0.2531, 0.8745]], "relaxed_in": "r²SCAN", "starting_structure": "a calculated one from the Alexandria database"}, "ground_state": {"method": "r²SCAN", "program": "our DFT code", "energy_above_hull_meV_per_atom": 16, "magnetic_order": "none"}, "notes_on_the_results": {"notes": ["Aligned by the mean electrostatic potential, HSE06's valence-band top lies 0.64 eV below r²SCAN's, and its conduction-band bottom 0.18 eV above r²SCAN's, whose gap is 0.52 eV with the supercell's settings. These values leave out spin–orbit coupling, which narrows the ground state's gap by 0.03 eV. Unless it is said below, a deep level stays put while those edges move, so its depth changes by that edge's shift.", "At a charge of −1, it has 1 Al at 1.83 Å, 1 Cu at 1.97 Å and 2 Hg at 2.22 Å, where S had 1 Al at 2.27 Å, 1 Cu at 2.30 Å and 2 Hg at 2.57 Å. At a charge of +2, with one unpaired electron and 57% of the atoms' spin on two Cu and one N, it has 1 S at 1.77 Å, 1 Al at 1.88 Å, 1 Cu at 2.01 Å and 1 Hg at 2.33 Å, where S had 1 Al at 2.27 Å, 1 Cu at 2.30 Å and 2 Hg at 2.57 Å (of which 1 Hg is now 4.21 Å away), and lies 1.1 Å off the site, and one S atom has moved 0.9 Å towards the defect's site.", "These energies put the crystal 16 meV per atom above its competing phases of other formulas, which is within the functional's error, so it is taken as level with them, which narrows the chemical potentials' range or fixes them.", "The closed shell at a charge of +1 came out unstable beside a stable open one, from whose structure it wasn't started. So a lower form or spin of it may have been missed, and its energy and levels aren't settled.", "These numbers aren't settled, and are only for information. The charges that came out stable are +2 and −1. With the Fermi level at the valence-band top, the formation energy came out at 3.70 eV at a charge of +1. Counted from the valence-band top, the runs put the level (+2/−1) at 0.18 eV.", "With the Fermi level at the valence-band top, the formation energy is 4.50 eV at a charge of +3. By these runs that charge is never stable, and in a larger cell the defect may not keep it.", "Its structure at a charge of +1 isn't described here, and may differ by bonds that are broken or made. Only the nearest neighbours are listed, so longer bonds may be left out."]}, "run_times": {"this_property": ["Our DFT code, r²SCAN single point (8 atoms, 4×4×4 k-mesh): 11 s on 4 vCPUs (Intel Xeon Platinum 8259CL).", "Our DFT code, HSE06 single point with band energies (8 atoms, 5×5×5 k-mesh, bands at 1 k-point): 36 s on 16 vCPUs (AMD EPYC).", "Our DFT code, r²SCAN single point with band energies (8 atoms, 5×5×5 k-mesh, bands at 4 k-points): 7 s on 4 vCPUs (Intel Xeon).", "Our DFT code, r²SCAN DFPT permittivity and Born charges with their ground state (8 atoms, 4×4×4 k-mesh): 10 min on 4 vCPUs (Intel Xeon Platinum 8259CL).", "Our DFT code, r²SCAN DFPT Γ-point phonons with their ground state (8 atoms, 4×4×4 k-mesh): 30 min on 4 vCPUs (Intel Xeon Platinum 8259CL).", "pydefect, finite-size charge corrections, 17 runs: 2 to 4 s each on 4 vCPUs, summing to 53 s.", "Its runs, timed or not, include those on the perfect crystal, and any on an element, but not those behind its hull of competing phases."]}}